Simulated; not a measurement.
{"film": "amorphous In–Ga–Zn oxide (In:Ga:Zn = 1:4:1)", "defect": "one added H", "method": "Plane-wave PAW DFT in VASP 6.6.1, with the potentials In_d, Ga_d_GW, Zn, O and H, at 450 eV, in a periodic amorphous cell of about 72 metal atoms, made self-consistent at the one k-point (¼, ¼, ¼). Each run begins with a rough one in PBEsol, which in a charged cell gives a BRMIX warning, as it starts from neutral atoms. Every run is a single point at a structure that r²SCAN relaxed in our DFT code, in a cell that a learned potential had quenched. A defect's structure is a minimum from a search about one site. It needn't be the lowest there, nor its charge the stable one. The cell has one defect for about 100 O, and a uniform background cancels any charge. Its O are matched to the perfect film's by the least movement, which also names any vacant site, and a distance from the defect is from the nearest of that site and its H. r²SCAN and LAK are meta-GGAs, and HSE06 is a screened hybrid. A quadrupole coupling, as NMR sees it, is C_Q = eQV_zz/h, where V_zz is the largest principal value in size of the electric field gradient at the nucleus, with the atoms at rest and no spin. η is that tensor's asymmetry, from 0 to 1, and near 1 the sign of C_Q means little. Q is 2.85783 for ²H, −25.58 for ¹⁷O, 772 for ¹¹⁵In, 107 for ⁷¹Ga and 122 for ⁶⁷Zn, in mb (Pyykkö, Mol. Phys. 116, 1328, 2018), the last good to 8%. The cores are frozen, so their polarisation is left out. The atoms described are any H, any hydroxyl's O, the nearest metal to any H on metal and, where electrons are trapped, the nearby metal or pair of metals whose spheres gain most s electrons in r²SCAN. Beside an H, those must also match the metals that hold the electrons in our DFT code. If that leaves no O or no metal, the most changed one is added, which is that within 4 Å whose 1s level the defect moves most, up or down. In, Ga and Zn count as bonded to O within 2.65, 2.35 and 2.5 Å, and to H within 2.45, 2.2 and 2.25, and H to O within 1.3.", "film's_making": "The film is modelled by 8 cubic, periodic and stoichiometric cells of 174 atoms, with no surface and no hydrogen of their own. A learned potential cooled each from a melt, at 10 K/ps from 1,900 to 700 K, at no pressure. r²SCAN relaxed the cells to zero pressure, though a cube keeps a shear stress of about 1 GPa, and aged them: it put a vacancy (neutral, and +2) or a proton at each O, or a hydride beside each metal atom, relaxed, undid that and relaxed again, and kept any form that was over 0.04 eV lower with no O–O or metal–metal bond. A wider search can still find lower ones. A sputtered or ALD film isn't made so, and its structure may differ.", "known_errors": "Against PySCF's r²SCAN with all electrons in 11 small molecules, the gradients at In, Ga and Zn were on average 10 to 12% too small with the usual potentials, and 2 to 4% with semicore ones, which free the next s and p shells. With either they were about 4% too small at O, and 3% too large at H. In four cells of amorphous InGaZnO₄, semicore potentials raised In's by 10%, Ga's by 9% and Zn's by 4%. No value here is corrected for that. In five defects' cells with the usual potentials, a cutoff of 600 eV or four k-points moved an element's in r²SCAN by under 1% on average. No larger cell was tried, and no second code has repeated a film.", "lab_check": "Against seven measured couplings of Zn, Ga and O in crystalline oxides and hydroxides, r²SCAN's median miss was 20%, which misses our bar of 15%, LAK's 20% and HSE06's 18%. r²SCAN's were 20 to 26% too small at three Ga, 43% at the one Zn, and up to 17% too large at three O. With semicore potentials, which we tried afterwards, its median miss was 18%. We found none at In or H, or in a film.", "series": "Quadrupole couplings: added H atoms in amorphous In–Ga–Zn oxide (In:Ga:Zn = 1:4:1)", "cell": {"name": "cell 3, site 72", "atoms_with_no_defect": "In12 Ga48 Zn12 O102", "side_Å": 12.95, "film's_density_g/cm³": 5.53}, "charge": "−1", "hydrogen_is": "H on metal", "atoms_within_4_Å_of_the_defect_or_described_below,_by_their_numbers_in_this_cell,_xyz_in_Å": "H 174: 0.00 0.00 0.00; Ga 58: -0.55 1.30 -0.66; O 122: 0.99 -2.27 0.73; O 141: -2.47 0.84 -0.23; O 72: 1.27 2.24 -0.52; Zn 69: 0.21 -2.55 -0.97; O 143: -0.55 1.13 -2.54; O 112: 1.97 0.50 1.98; O 73: -1.55 -1.81 -1.80; O 119: -1.13 -0.94 2.61; Ga 47: 2.62 1.55 0.51; O 94: 1.28 -1.64 -2.36; Ga 18: -0.28 -2.46 2.04; O 138: 3.26 -0.11 -0.30; Zn 62: -3.07 -0.87 -0.91; O 101: -1.25 1.79 2.53; O 155: -1.06 3.15 -0.44; In 11: 2.75 -1.42 1.34; Ga 44: -2.72 1.40 1.48; In 1: -0.35 -0.79 -3.35; Ga 12: 2.88 -0.78 -2.03; Ga 33: -0.36 0.48 3.68", "about_this_form": ["This form came from a search for H on metal, which usually isn't the lowest at this charge: in r²SCAN a hydroxyl beside a metal–metal bond is often lower."], "nuclei": [{"nucleus": "²H of atom 174", "is": "an H on metal", "neighbours_(and_how_many_O_each_metal_has)": "Ga at 1.56 Å (4 O); nearest O at 2.58 and 2.62 Å", "C_Q_MHz": {"r²SCAN": 0.074, "LAK": 0.077, "HSE06": 0.074}, "η": {"r²SCAN": 0.03, "LAK": 0.03, "HSE06": 0.03}}, {"nucleus": "¹⁷O of atom 141", "is": "the most changed O within 4 Å", "neighbours_(and_how_many_O_each_metal_has)": "Ga at 1.81 Å (4 O), Zn at 1.93 Å (4 O), Ga at 2.02 Å (4 O)", "from_the_defect_Å": 2.62, "in_the_perfect_film": "Ga at 1.83 Å (4 O), Ga at 1.84 Å (4 O), Zn at 1.99 Å (4 O)", "moved_from_there_Å": 0.5, "in_the_perfect_film_in_r²SCAN": {"C_Q_MHz": 5.82, "η": 0.3}, "C_Q_MHz": {"r²SCAN": 4.28, "LAK": 4.0, "HSE06": 4.43}, "η": {"r²SCAN": 0.66, "LAK": 0.65, "HSE06": 0.67}}, {"nucleus": "⁷¹Ga of atom 58", "is": "the nearest metal to an H on metal", "neighbours": "O at 1.89, 1.93, 2.02 and 2.05 Å; H at 1.56 Å; nearest metal Ga at 3.01 Å", "from_the_defect_Å": 1.56, "in_the_perfect_film": "O at 1.82, 1.83, 1.86 and 1.86 Å; nearest metal Ga at 2.91 Å", "moved_from_there_Å": 0.28, "in_the_perfect_film_in_r²SCAN": {"C_Q_MHz": 21.1, "η": 0.31}, "C_Q_MHz": {"r²SCAN": -31.6, "LAK": -31.5, "HSE06": -32.5}, "η": {"r²SCAN": 0.17, "LAK": 0.15, "HSE06": 0.16}}], "other_atoms_within_4_Å": {"columns": "the atom (and its neighbours), its distance from the defect in Å, C_Q in MHz in the perfect film in r²SCAN, the same here in r²SCAN, LAK and HSE06, and η here in r²SCAN", "rows": ["O 122 (InGaZn) 2.58 5.40 5.93 5.57 6.11 0.25", "O 72 (Ga3Zn, was Ga3) 2.62 5.28 -3.18 -3.04 -3.32 0.80", "Zn 69 (4 O) 2.74 23.5 21.4 21.9 21.8 0.72", "O 143 (InGa2) 2.83 5.05 4.67 4.28 4.92 0.31", "O 112 (InGa2) 2.83 2.49 2.90 2.71 3.02 0.86", "O 73 (InGaZn2) 2.99 1.96 1.73 -1.62 1.85 0.98", "O 119 (Ga3) 2.99 5.00 4.94 4.62 5.10 0.63", "Ga 47 (5 O) 3.08 -9.7 -15.3 -15.4 -16.0 0.72", "O 94 (InGaZn) 3.15 4.62 4.73 4.36 4.93 0.80", "Ga 18 (4 O) 3.21 -7.7 -8.9 -8.9 -9.4 0.71", "O 138 (In2Ga2) 3.28 -3.23 -3.09 -3.00 -3.16 0.63", "Zn 62 (4 O) 3.31 -10.9 12.8 13.1 13.2 0.54", "O 101 (Ga3) 3.34 5.23 5.26 4.88 5.48 0.60", "O 155 (InGa2) 3.35 4.18 4.39 4.07 4.65 0.65", "In 11 (5 O) 3.37 283 235 232 247 0.73", "Ga 44 (4 O) 3.40 10.1 -13.9 -13.9 -14.6 0.55", "In 1 (5 O) 3.46 -295 -253 -250 -267 0.86", "Ga 12 (4 O) 3.60 -12.7 12.7 12.8 13.3 0.94", "Ga 33 (5 O) 3.73 15.8 16.2 16.4 16.8 0.25"]}, "run_times": ["r²SCAN ground state, with core levels and field gradients, in VASP, 2 runs (174 to 175 atoms): 698 to 761 s each on 16 vCPUs (AMD EPYC).", "LAK ground state, with core levels and field gradients, in VASP (175 atoms): 636 s on 16 vCPUs (Intel Xeon).", "HSE06 ground state, with core levels and field gradients, in VASP (175 atoms): 2,906 s on 16 vCPUs (Intel Xeon)."]}